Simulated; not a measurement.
{"formula": "Ca5(PO4)3F", "space_group": "P6_3/m", "property": "the elastic constants, and the bulk, shear and Young's moduli, in a hybrid", "method": {"name": "small strains in a hybrid, starting from the crystal as relaxed in r²SCANh", "program": "dft", "run_in": "r²SCANh", "as_run": ["The DFT code strained the relaxed crystal in r²SCANh. Its stresses are corrected for a coarse k-mesh by runs of r²SCAN."], "in_general": "The crystal is strained slightly along each independent direction, in the hybrid that relaxed it and its own magnetic order. Each cell's atoms are relaxed on a coarse k-mesh, and r²SCAN's change of stress on a fine one corrects for that, except in a magnetic or correlated insulator, or where a strain nearly closes r²SCAN's gap. The moduli are Hill's means at 0 K. The DFT code relaxes the crystal and each strained cell's atoms, and gives the stresses. Our own scripts combine them and fit the constants."}, "notes": ["The DFT code strained the relaxed crystal in r²SCANh. Its stresses are corrected for a coarse k-mesh by runs of r²SCAN."], "values": {"bulk_modulus_in_GPa": 96, "shear_modulus_in_GPa": 45, "Young's_modulus_in_GPa": 118}, "structure": {"cell": {"a": 9.351, "c": 6.857}, "sites": [["Ca", "4f", "1/3", "2/3", 0.001], ["Ca", "6h", 0.0053, 0.2478, 0.25], ["P", "6h", 0.3987, 0.3686, 0.25], ["O", "6h", 0.1572, 0.6725, 0.25], ["O", "6h", 0.5334, 0.1224, 0.25], ["O", "12i", 0.0854, 0.3416, 0.5699], ["F", "2a", 0, 0, 0.25]], "relaxed_in": "r²SCANh", "starting_structure": "a measured one from the Crystallography Open Database"}, "notes_on_the_results": {"notes": ["Elastic constants in GPa (atoms relaxed under strains of about 1%, x along a and y in the plane of a and b): C₁₁ = 154, C₁₂ = 49.4, C₁₃ = 67.7, C₃₃ = 196, C₄₄ = 36.3.", "A polycrystal, by Hill's mean: bulk modulus 95.9 GPa, shear modulus 45.4 GPa, Young's modulus 118 GPa, Poisson's ratio 0.30.", "Held at the hybrid's lattice and not its own, and with its atoms relaxed, r²SCAN gives a bulk modulus of 97.1 GPa and a shear modulus of 45.0 GPa."]}, "run_times": {"this_calculation": ["r²SCAN relaxation in a fixed cell for the elastic constants, 5 runs (42 atoms, 45 k-points): from 14 s (5 steps) to 45 s (6 steps) on 16 vCPUs (AMD EPYC), summing to 2.3 min.", "r²SCANh relaxation in a fixed cell for the elastic constants, 4 runs (42 atoms, 2×2×2 k-mesh): from 13 s (2 steps) to 26 s (3 steps) on 16 vCPUs (AMD EPYC), summing to 82 s.", "r²SCAN single point for the elastic constants, 6 runs (42 atoms): from 10 s (2×2×2 k-mesh) to 27 s (45 k-points) on 4 vCPUs, summing to 1.9 min.", "r²SCAN single point for the elastic constants, 2 runs (42 atoms, 45 k-points): 10 s each on 16 vCPUs (AMD EPYC).", "Together these used 71 vCPU-minutes."]}}